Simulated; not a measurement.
{"material": "amorphous SiO₂/largely crystalline HfO₂ with an oxide layer of 50% Dy and 50% La, at 3.6×10¹⁴ cations/cm²", "family": "thinner and thicker dipole layers between amorphous silica and largely crystalline hafnia", "design": {"dopant": "La", "codopant": "Dy", "share": 50, "cations": 4}, "added_cations_1e14_per_cm2": {"Dy": 1.81, "La": 1.81}, "method": "Learned potentials made this structure. NEP89 quenched the two films, and PET-MAD relaxed them, and then, with every mass set to 25 u, melted the middle of the stack at 5000 K, held it at 3200 K for 4.5 ps, cooled it to 1400 K in 9 ps and then to 100 K, and relaxed it. r²SCAN in our DFT code at 500 eV (PAW, Γ point, dipole correction) then relaxed it for up to 12 steps, towards 0.12 eV/Å. Atoms tagged 0 stayed where the potentials put them, and those tagged 2 moved as one body. The undoped stacks' and crystalline oxides' values were calculated beforehand in our DFT code, with the same PAW files. A threshold shift is the vacuum step of a blank, which is the same stack with a layer of HfO₂, less this stack's. The learned potential is poor for open 4f shells, so it melted Y in place of Dy, and only the DFT relaxation tells the two apart. There Dy is trivalent, with its 4f electrons held in the core, so their levels are left out of the gap. The blank's layer has as many cations as this one. What HSE06 adds to the blank is taken from a blank with eight. No cell was tested for whether bonds still join the silica to the hafnia.", "check_against_measurements": "At this dose the method failed its check. With La, Al and Y, mean shifts from the blank were 0.165 V off, where predicting no shift gives 0.166, though the three came out in the measured order. From the stack with no layer, which wasn't the check's zero, they were 0.05 V off. The measured values were interpolated or scaled from other doses, and the other elements and quantities are unchecked at this one. Measured with Dy alone, in other stacks: about −0.25 V from a 1 nm cap, of which an unknown share reached the interface (Van Elshocht et al., Journal of Vacuum Science and Technology B 27, 209, 2009). Measured with La alone, in other stacks: −55 mV for each 10¹⁴/cm² (Suarez-Segovia et al., IEEE Electron Device Letters), and −0.35 V from a cap of unknown dose (Sato et al., VLSI Symposium 2008).", "limits": "There is no silicon channel, gate metal or fixed charge, and the layer was put at the interface by hand. The potentials have no explicit long-range electrostatics. PET-MAD's energies favour large dipoles more than r²SCAN's do, so it probably exaggerates differences between layers. The slab's free faces can set its gap. The melt's height is fixed by an assumed volume for each oxide, which the added thickness mostly repeats.", "note": "This is one small glass. Its step scatters from glass to glass by 0.6 to 1.2 V, depending on the layer, so only the mean of many is a prediction. A state's shares are as our DFT code divides it among the atoms, and another division would give other shares.", "caution": "Some of these results are doubtful; see the notes after them.", "zero_of_the_shifts": "The blank only adds HfO₂ to HfO₂, which should shift nothing, yet its vacuum step lies 0.21 ± 0.05 V from that of the stack with no layer, for an unknown cause. So the zero of these shifts is unsure by about that much, and those from the blank were mostly more negative than the measured ones.", "threshold_shift_of_all_cells_V": {"mean": -0.312, "standard_error": 0.072, "cells": 128, "mean_from_the_stack_with_no_layer": -0.099}, "r2SCAN": {"vacuum_step_hafnia_less_silica_eV": -0.022, "slab_gap_eV": 3.745, "highest_filled_state_shares": {"O": 0.96, "Si": 0.0, "Hf": 0.04, "Dy": 0.0, "La": 0.0}, "lowest_empty_state_shares": {"O": 0.38, "Si": 0.1, "Hf": 0.04, "Dy": 0.02, "La": 0.47}, "threshold_shift_V": -0.269, "largest_force_left_eV_per_angstrom": 0.166, "dopants": {"Dy": {"effective_coordination_number": 4.4, "oxygen_bond_angstrom": 2.201, "share_of_its_oxygens_on_Si": 0.11, "share_of_its_oxygens_on_Hf": 0.89}, "La": {"effective_coordination_number": 3.93, "oxygen_bond_angstrom": 2.364, "share_of_its_oxygens_on_Si": 0.7, "share_of_its_oxygens_on_Hf": 0.7}}, "Si_O_Si_bridges": 42, "oxygens_on_one_Si": 12, "O_O_bonds": 0}, "structure_from_the_learned_potentials": {"cell_angstrom": [10.5, 10.5, 28.0], "elements": "O O O O Si O O Si O Si O Si O O O O O Si Si O O Si Si Si O Si O O O Si O O O Si Si O O O Si O Si O O Si O Si O O Si O O O O O Si O O O O O O Si O Si Si O O O Si O O Si O O Hf O O O O O Hf O Hf Hf O O O Hf Hf O Hf Hf O O Hf Hf O O O O O O O O O Hf O O Hf Hf O O O O O O O Hf O O O Hf Hf Hf O Hf Hf O O O Hf O O O Hf O O O Hf O Hf O Hf O O O O Dy Dy O O O La La", "tags": "1110101011001110101010100111111101010000011100000000000110011100111100011122121222121121222221111111221212212122121121211121112222122112211121221111111111", "positions_angstrom": [[2.69, 5.761, 11.499], [7.777, 8.177, 9.888], [9.702, 2.328, 12.088], [5.884, 2.443, 5.624], [0.447, 2.814, 11.147], [0.564, 1.267, 5.538], [7.222, 2.034, 12.524], [8.22, 1.629, 8.424], [8.862, 5.925, 9.319], [3.904, 5.217, 10.516], [4.979, 0.571, 7.389], [3.121, 4.092, 7.806], [4.366, 1.492, 12.166], [0.657, 9.368, 9.968], [1.244, 7.923, 12.115], [8.508, 2.124, 5.384], [9.526, 9.483, 12.077], [9.2, 8.319, 6.001], [1.536, 8.304, 9.116], [8.0, 7.351, 5.395], [5.612, 1.072, 9.94], [5.835, 0.018, 8.642], [9.883, 9.913, 15.888], [1.862, 1.843, 8.901], [3.276, 1.653, 5.755], [4.42, 7.774, 9.187], [8.246, 1.877, 10.024], [3.167, 4.978, 9.119], [10.32, 5.884, 11.676], [1.265, 6.529, 11.242], [10.387, 3.936, 10.096], [1.11, 6.834, 9.665], [7.012, 6.582, 7.672], [9.378, 5.109, 10.575], [3.934, 6.487, 6.293], [3.063, 8.519, 9.646], [9.583, 1.3, 7.62], [5.411, 6.386, 5.599], [4.66, 1.943, 6.573], [0.157, 7.94, 5.352], [6.974, 6.236, 6.07], [1.468, 0.021, 12.312], [3.214, 1.902, 9.759], [8.235, 2.662, 11.454], [1.915, 0.639, 7.809], [9.534, 1.0, 6.017], [1.792, 3.168, 7.938], [2.84, 7.321, 5.434], [8.152, 7.243, 8.632], [7.395, 0.229, 8.236], [2.162, 9.77, 5.548], [4.149, 7.168, 7.735], [7.429, 4.682, 5.752], [3.195, 5.057, 6.518], [1.643, 8.293, 5.931], [6.609, 1.865, 15.662], [4.84, 6.571, 10.24], [9.048, 9.944, 5.75], [7.467, 2.858, 7.666], [8.828, 0.449, 15.226], [0.88, 10.075, 15.307], [4.489, 2.104, 10.697], [4.41, 3.12, 7.662], [1.981, 0.748, 6.164], [1.416, 3.718, 13.792], [0.772, 1.658, 10.065], [5.478, 9.028, 9.126], [1.551, 3.413, 12.141], [7.337, 3.072, 6.058], [9.196, 7.953, 7.604], [1.437, 8.235, 7.528], [0.565, 9.398, 11.61], [4.512, 9.849, 16.886], [6.034, 6.673, 18.146], [2.284, 0.427, 22.22], [0.532, 6.826, 22.645], [4.678, 3.789, 10.843], [2.288, 9.674, 20.636], [8.751, 6.155, 17.667], [5.785, 9.681, 20.633], [9.283, 0.428, 22.218], [5.785, 7.154, 20.834], [9.321, 8.078, 18.057], [5.784, 0.431, 22.217], [9.478, 10.227, 17.478], [8.996, 3.041, 16.837], [5.784, 1.904, 20.827], [9.355, 4.346, 18.424], [7.536, 8.268, 21.116], [7.535, 4.386, 22.59], [5.784, 5.681, 22.222], [0.536, 3.014, 21.118], [4.036, 4.385, 22.593], [3.171, 3.505, 16.593], [5.779, 8.966, 18.292], [2.304, 3.971, 18.401], [7.651, 8.512, 18.996], [3.996, 8.282, 19.008], [1.768, 2.272, 14.402], [2.408, 4.978, 14.221], [0.535, 4.384, 22.59], [9.285, 7.149, 20.824], [3.081, 8.915, 14.222], [7.538, 6.828, 22.644], [3.63, 5.55, 18.596], [7.535, 3.018, 21.116], [2.285, 7.147, 20.83], [5.006, 6.728, 15.119], [4.033, 8.266, 21.12], [6.755, 6.437, 16.212], [7.535, 9.636, 22.592], [0.533, 9.633, 22.587], [7.477, 3.691, 18.922], [2.285, 1.897, 20.829], [7.865, 5.501, 14.914], [2.512, 7.422, 16.515], [4.032, 6.826, 22.648], [5.571, 4.819, 18.637], [9.286, 1.9, 20.829], [0.583, 8.084, 18.936], [4.204, 3.02, 18.916], [2.364, 7.148, 18.412], [4.034, 3.017, 21.118], [4.895, 8.977, 15.088], [1.041, 5.498, 18.046], [2.25, 0.368, 14.095], [2.284, 5.677, 22.222], [5.784, 4.432, 20.635], [4.034, 1.577, 22.644], [4.036, 9.635, 22.594], [5.592, 1.568, 13.787], [7.534, 1.578, 22.642], [9.282, 9.677, 20.634], [6.613, 8.474, 16.343], [8.041, 1.229, 16.978], [9.286, 4.426, 20.632], [0.534, 1.575, 22.648], [6.506, 0.541, 18.05], [4.168, 4.71, 15.273], [4.09, 0.83, 14.919], [9.284, 5.68, 22.216], [0.492, 3.146, 18.954], [0.536, 8.263, 21.116], [2.287, 4.426, 20.637], [6.018, 9.902, 13.629], [5.766, 4.555, 16.638], [9.735, 8.27, 15.978], [8.528, 3.598, 14.694], [4.747, 1.581, 17.062], [5.053, 3.493, 14.104], [8.138, 4.29, 11.319], [10.462, 4.238, 14.215], [7.442, 9.655, 11.555], [1.329, 7.326, 14.764]]}, "structure_after_r2SCAN": {"cell_angstrom": [10.5, 10.5, 28.0], "elements": "O O O O Si O O Si O Si O Si O O O O O Si Si O O Si Si Si O Si O O O Si O O O Si Si O O O Si O Si O O Si O Si O O Si O O O O O Si O O O O O O Si O Si Si O O O Si O O Si O O Hf O O O O O Hf O Hf Hf O O O Hf Hf O Hf Hf O O Hf Hf O O O O O O O O O Hf O O Hf Hf O O O O O O O Hf O O O Hf Hf Hf O Hf Hf O O O Hf O O O Hf O O O Hf O Hf O Hf O O O O Dy Dy O O O La La", "tags": "1110101011001110101010100111111101010000011100000000000110011100111100011122121222121121222221111111221212212122121121211121112222122112211121221111111111", "positions_angstrom": [[2.638, 5.804, 11.473], [7.779, 8.147, 9.882], [9.843, 2.546, 12.163], [5.884, 2.443, 5.624], [0.588, 2.903, 11.128], [0.564, 1.267, 5.538], [7.423, 1.701, 12.284], [8.22, 1.629, 8.424], [8.851, 5.895, 9.273], [3.875, 5.197, 10.534], [4.979, 0.571, 7.389], [3.121, 4.092, 7.806], [4.417, 1.42, 12.243], [0.697, 9.402, 9.931], [1.29, 7.956, 12.089], [8.508, 2.124, 5.384], [9.728, 9.651, 12.112], [9.2, 8.319, 6.001], [1.552, 8.312, 9.107], [8.0, 7.351, 5.395], [5.615, 1.081, 9.937], [5.835, 0.018, 8.642], [10.483, 9.872, 15.632], [1.862, 1.843, 8.901], [3.276, 1.653, 5.755], [4.436, 7.756, 9.195], [8.46, 1.902, 9.97], [3.154, 4.962, 9.127], [10.245, 5.968, 11.652], [1.21, 6.565, 11.214], [10.5, 4.035, 10.114], [1.072, 6.855, 9.638], [7.012, 6.582, 7.672], [9.375, 5.12, 10.547], [3.934, 6.487, 6.293], [3.075, 8.492, 9.65], [9.583, 1.3, 7.62], [5.411, 6.386, 5.599], [4.66, 1.943, 6.573], [0.157, 7.94, 5.352], [6.974, 6.236, 6.07], [1.769, 0.048, 12.131], [3.209, 1.854, 9.785], [8.362, 2.622, 11.404], [1.915, 0.639, 7.809], [9.534, 1.0, 6.017], [1.792, 3.168, 7.938], [2.84, 7.321, 5.434], [8.152, 7.243, 8.632], [7.395, 0.229, 8.236], [2.162, 9.77, 5.548], [4.149, 7.168, 7.735], [7.429, 4.682, 5.752], [3.195, 5.057, 6.518], [1.643, 8.293, 5.931], [7.094, 1.713, 15.528], [4.83, 6.537, 10.239], [9.048, 9.944, 5.75], [7.467, 2.858, 7.666], [9.368, 0.371, 15.008], [1.458, 10.075, 15.024], [4.473, 2.056, 10.751], [4.41, 3.12, 7.662], [1.981, 0.748, 6.164], [2.038, 3.768, 13.625], [0.753, 1.706, 10.054], [5.479, 9.015, 9.082], [1.846, 3.388, 11.983], [7.337, 3.072, 6.058], [9.196, 7.953, 7.604], [1.437, 8.235, 7.528], [0.721, 9.483, 11.576], [5.132, 9.719, 16.718], [6.837, 6.518, 17.917], [3.069, 0.274, 21.928], [1.316, 6.673, 22.352], [4.623, 3.757, 10.881], [3.072, 9.521, 20.344], [9.547, 6.068, 17.404], [6.57, 9.528, 20.34], [10.068, 0.275, 21.926], [6.569, 7.001, 20.541], [10.099, 8.018, 17.83], [6.569, 0.278, 21.925], [10.128, 10.175, 17.23], [9.708, 2.992, 16.497], [6.569, 1.751, 20.535], [10.092, 4.224, 18.13], [8.32, 8.115, 20.824], [8.32, 4.232, 22.297], [6.569, 5.527, 21.929], [1.32, 2.86, 20.826], [4.82, 4.232, 22.301], [3.945, 3.422, 16.334], [6.55, 8.87, 18.054], [3.066, 3.904, 18.109], [8.411, 8.373, 18.722], [4.788, 8.136, 18.739], [2.119, 2.287, 14.232], [3.233, 4.84, 13.939], [1.319, 4.23, 22.297], [10.07, 6.996, 20.531], [3.598, 8.934, 13.907], [8.322, 6.675, 22.351], [4.419, 5.454, 18.316], [8.32, 2.865, 20.823], [3.069, 6.993, 20.538], [5.716, 6.587, 14.872], [4.818, 8.113, 20.828], [7.52, 6.37, 15.978], [8.319, 9.482, 22.299], [1.318, 9.48, 22.295], [8.261, 3.456, 18.614], [3.069, 1.743, 20.536], [8.587, 5.525, 14.59], [3.477, 7.485, 16.178], [4.817, 6.673, 22.356], [6.334, 4.681, 18.349], [10.07, 1.746, 20.536], [1.396, 7.968, 18.626], [4.942, 2.913, 18.658], [3.184, 7.07, 18.087], [4.818, 2.864, 20.826], [5.28, 8.672, 15.029], [1.893, 5.452, 17.612], [2.809, 0.435, 13.791], [3.069, 5.524, 21.93], [6.568, 4.279, 20.342], [4.818, 1.423, 22.352], [4.82, 9.482, 22.301], [6.004, 1.459, 13.782], [8.318, 1.425, 22.35], [10.067, 9.524, 20.341], [7.231, 8.371, 16.102], [8.655, 1.197, 16.746], [10.07, 4.273, 20.34], [1.319, 1.422, 22.355], [7.197, 0.404, 17.839], [4.952, 4.605, 15.027], [4.462, 0.948, 14.91], [10.069, 5.526, 21.923], [1.252, 3.086, 18.641], [1.32, 8.11, 20.823], [3.071, 4.272, 20.345], [6.323, 9.792, 13.596], [6.584, 4.471, 16.352], [10.415, 8.21, 15.735], [9.381, 3.671, 14.429], [5.326, 1.4, 16.951], [5.819, 3.443, 13.8], [8.158, 4.236, 11.26], [11.241, 4.605, 14.095], [7.61, 9.59, 11.624], [1.956, 7.305, 14.567]]}, "notes_on_the_results": {"known_limit": "Where our DFT code holds a lanthanide's 4f shell in the core, it uses pslibrary's PAW files with an added f projector. That projector was set by agreement with VASP, so a repeat in VASP isn't wholly independent. "}, "run_times": ["melt and quench of 2 cells with the learned potential PET-MAD, 64 runs (154 atoms): 1,974 to 5,751 s each on 4 vCPUs (AMD EPYC, Intel Xeon).", "r²SCAN relaxation in our DFT code, 128 runs (154 atoms): 101 to 719 s each on 16 vCPUs (AMD EPYC, Intel Xeon).", "HSE06 single point in our DFT code, 4 runs (154 atoms): 476 to 935 s each on 16 vCPUs (AMD EPYC, Intel Xeon)."]}